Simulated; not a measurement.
{"formula": "Pd2CuAgAu4", "space_group": "P4/mmm", "property": "electric field gradients and quadrupole couplings", "method": {"name": "r²SCAN", "program": "our DFT code", "known_error": "These runs use's own PAW data, which differ from the ground state's."}, "notes": ["The gradients are for atoms at rest. Vzz is the tensor's principal value of largest size. A coupling is the size of eQVzz/h, for the isotope's tabulated quadrupole moment Q (Stone, IAEA, INDC(NDS)-0833, 2021). A site's number counts its element's sites in the structure's order.", "Spin–orbit coupling is left out, which can move the gradients at and beside Au. In our tests it moved some heavy elements' by next to nothing, and Bi's in Bi₂Se₃ by over half."], "caution": "Some of these results are doubtful; see the notes after them.", "structure": {"cell": {"a": 4.073, "c": 7.757}, "sites": [["Pd", "1a", 0, 0, 0], ["Pd", "1d", 0.5, 0.5, 0.5], ["Cu", "1b", 0, 0, 0.5], ["Ag", "1c", 0.5, 0.5, 0], ["Au", "4i", 0, 0.5, 0.2593]], "relaxed_in": "r²SCAN", "starting_structure": "a calculated one from the Alexandria database"}, "values": {"sites": {"Pd1": {"Vzz_1e21_V_per_m2": -1.26, "asymmetry": 0.04, "isotope": "105Pd", "quadrupole_coupling_size_MHz": 20.1, "highest_NQR_line_MHz": 6.04}, "Pd2": {"Vzz_1e21_V_per_m2": -2.51, "asymmetry": 0.01, "isotope": "105Pd", "quadrupole_coupling_size_MHz": 40.1, "highest_NQR_line_MHz": 12.0}, "Cu": {"Vzz_1e21_V_per_m2": 0.65, "asymmetry": 0.01, "isotope": "63Cu", "quadrupole_coupling_size_MHz": 3.44, "highest_NQR_line_MHz": 1.72}, "Ag": {"Vzz_1e21_V_per_m2": 0.79, "asymmetry": 0.06}, "Au": {"Vzz_1e21_V_per_m2": -2.23, "asymmetry": 0.44, "Vzz_axis": "at right angles to c", "isotope": "197Au", "quadrupole_coupling_size_MHz": 29.5, "highest_NQR_line_MHz": 15.2}}}, "ground_state": {"method": "r²SCAN", "program": "our DFT code", "energy_above_hull_meV_per_atom": 14, "magnetic_order": "none"}, "notes_on_the_results": {"notes": ["At Au, a coarser mesh of k-points changes the gradient by 18%.", "By Löwdin's projections in our DFT code, Au's d orbitals hold 9.76 electrons, and dxy + dx²−y² − (dxz + dyz)/2 − dz² is 0.00, with z along the axis of Vzz. These counts move charge from anions to cations, so they compare only between sites with like neighbours, and to about 0.03 electron. A positive imbalance makes Vzz more positive, but uneven p orbitals, which aren't counted, often outweigh it.", "The gradient at Pd1 and Pd2 is what is left of large parts that cancel. In our repeats of gradients over 0.3 × 10²¹ V/m² that passed our other checks, our DFT code's and VASP's sizes differed by over a quarter at 3 of 36 sites of Pd.", "The gradient at Au is less sure than the known error says. Those of linear gold(I) were 11 to 38% too small, and those of square-planar gold(III) up to 1.9 mm/s off, most of all where the measured one is near zero.", "At Pd1, Pd2, Cu and Ag, a coarser mesh of k-points may change the gradient by up to a quarter, or by 0.04 × 10²¹ V/m² where it is small.", "The remaining notes are on the crystal's structure and ground state.", "The crystal's relaxation began in space group P2/m with 8 atoms in the primitive cell, and ended within 0.03 Å of the higher symmetry of space group P4/mmm."]}, "run_times": {"this_property": ["Our DFT code, r²SCAN single point with electric field gradients (8 atoms, 3,060 k-points): 2.1 min on 4 vCPUs (Intel Xeon).", "Our DFT code, r²SCAN single point with electric field gradients on a coarser k-mesh as a check (8 atoms, 1,452 k-points): 99 s on 4 vCPUs (Intel Xeon).", "Our DFT code, r²SCAN single point (8 atoms, 700 k-points): 45 s on 4 vCPUs (AMD EPYC).", "Together these used 18 vCPU-minutes."]}}